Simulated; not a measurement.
{"formula": "PdGa", "space_group": "P2_13", "property": "surface energy and work function", "of": {"face": "(1 0 0)", "termination": "PdGa, with PdGa at 0.99 Å beneath it as cut"}, "method": {"name": "r²SCAN on a slab", "program": "dft", "known_error": "In our r²SCAN tests, work functions were 0.2 eV too low on average and up to 0.7 (37 faces of 16 crystals), and five elements' mean surface energies within 21% of measurement; compounds' are untested."}, "notes": ["The surface stress is rough: in our test on one face of a metal, it went from 0.8 to 1.9 N/m with the mesh and the thickness.", "The cut breaks 24.9 Pd–Ga (2.54 to 2.71 Å), 16.6 Ga–Ga (3.04 Å) and 16.6 Pd–Pd (3.01 Å) bonds per nm², for the two new faces together.", "The slab is bare and stoichiometric. A learned potential (PET-OMat) chose its cut and starting positions, from which r²SCAN relaxed it. A reconstruction may have been missed, and no other thickness was tried."], "caution": "The crystal's structure or ground state is in some doubt; see the notes after the results.", "values": {"surface_energy_J_per_m2": 1.18, "work_function_eV": 4.46, "tensile_surface_stress_averaged_over_directions_N_per_m": 1.2, "outer_atoms_move_out_from_slab_middle_A": {"Ga": -0.15, "Pd": -0.22}}, "structure": {"cell": {"a": 4.905}, "sites": [["Pd", "4a", 0.3581, 0.3581, 0.3581], ["Ga", "4a", 0.6571, 0.6571, 0.6571]], "relaxed_in": "r²SCAN", "starting_structure": "a measured one from the Crystallography Open Database", "slab": {"atoms": 24, "thickness_A": 14.7, "surface_cell": {"a": 4.9, "b": 4.9, "gamma": 90.0}}}, "ground_state": {"method": "r²SCAN", "program": "dft", "energy_above_hull_meV_per_atom": 0, "magnetic_order": "none"}, "notes_on_the_results": {"notes": ["The remaining notes are on the crystal's structure and ground state.", "Learned potentials relaxed some other structures of this formula and put them higher, and DFT didn't calculate them, so one may still be lower."]}, "run_times": {"this_property": ["The learned potential PET-OMat, first guess at the structure, which DFT may not use (8 atoms): 8 s on 4 vCPUs (AMD EPYC).", "The learned potential PET-OMat, screening and relaxations of candidate slabs, 3 runs (at most 112 atoms): from 38 s (1 face) to 2.2 min (8 faces) on 16 vCPUs (AMD EPYC), summing to 4.0 min.", "r²SCAN relaxation in a fixed cell, 4 runs (cell with vacuum, 4 steps): from 4.2 min (24 atoms, 64 k-points) to 42 min (64 atoms, 18 k-points) on 16 vCPUs, summing to 56 min.", "r²SCAN single point, 5 runs: from 65 s (32 atoms, 64 k-points, cell with vacuum) to 15 min (64 atoms, 40 k-points, cell with vacuum) on 16 vCPUs, summing to 23 min.", "r²SCAN single point, 3 runs (8 atoms): from 2.9 min (2,016 k-points) to 5.6 min (1,472 k-points) on 4 vCPUs (Intel Xeon), summing to 12 min.", "Together these used 23 vCPU-hours.", "These runs were for 4 cuts of its faces together."]}}